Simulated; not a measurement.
{"formula": "Pb2(CO3)F2", "space_group": "Pbcn", "property": "electric field gradients and quadrupole couplings", "method": {"name": "r²SCAN", "program": "dft", "known_error": "In our tests on 74 crystals, 83 quadrupole couplings of various elements lay typically 10% from the measured ones, and within 25% four times in five, though small ones can be far off."}, "notes": ["The gradients are for atoms at rest. Vzz is the tensor's principal value of largest size. A coupling is the size of eQVzz/h, for the isotope's tabulated quadrupole moment Q (Stone, IAEA, INDC(NDS)-0833, 2021). A site's number counts its element's sites in the structure's order.", "Spin–orbit coupling is left out, which can move the gradients at and beside Pb. In our tests it moved some heavy elements' by next to nothing, and Bi's in Bi₂Se₃ by over half.", "We haven't compared a gradient at Pb with measurement, so the known error doesn't cover it.", "The remaining notes are on the crystal's structure and ground state.", "The gap in r²SCAN is typically 20 to 30% too narrow, by our tests.", "With spin–orbit coupling a gap in r²SCAN is usually too narrow, so it needn't be nearer the real one than the gap without."], "caution": "Some of these results are doubtful; see the notes after them.", "structure": {"cell": {"a": 8.074, "b": 8.341, "c": 6.83}, "sites": [["Pb", "8d", 0.1841, 0.1581, 0.0522], ["C", "4c", 0, 0.5188, 0.25], ["O", "4c", 0, 0.6731, 0.25], ["O", "8d", 0.1302, 0.4417, 0.1943], ["F", "8d", 0.1124, 0.1123, 0.3988]], "relaxed_in": "r²SCAN", "starting_structure": "a calculated one from the Materials Project"}, "values": {"sites": {"Pb": {"Vzz_1e21_V_per_m2": -8.4, "asymmetry": 0.9}, "C": {"Vzz_1e21_V_per_m2": 2.89, "asymmetry": 0.09}, "O1": {"Vzz_1e21_V_per_m2": 11.2, "asymmetry": 0.88, "Vzz_axis": "along b (towards a neighbouring C)", "isotope": "17O", "quadrupole_coupling_size_MHz": 6.93, "highest_NQR_line_MHz": 1.87}, "O2": {"Vzz_1e21_V_per_m2": 11.5, "asymmetry": 0.76, "Vzz_axis": "towards a neighbouring C", "isotope": "17O", "quadrupole_coupling_size_MHz": 7.12, "highest_NQR_line_MHz": 1.96}, "F": {"Vzz_1e21_V_per_m2": 2.23, "asymmetry": 0.72}}}, "ground_state": {"method": "r²SCAN", "program": "dft", "energy_above_hull_meV_per_atom": 0, "magnetic_order": "none"}, "notes_on_the_results": {"notes": ["By Löwdin's projections, O1's p orbital along the axis of Vzz holds 1.44 electrons, and the two across it 1.71 each on average; O2's p orbital along the axis of Vzz holds 1.43 electrons, and the two across it 1.71 each on average. These counts move charge from anions to cations, so they compare only between sites with like neighbours, and to about 0.03 electron. In our tests such counts followed large changes of a gradient, but not always those of about 10%.", "Where the asymmetry is near 1, Vzz's sign and axis say little."]}, "run_times": {"this_property": ["r²SCAN single point with electric field gradients (32 atoms, 96 k-points): 13 s on 16 vCPUs (AMD EPYC).", "r²SCAN single point (32 atoms, 96 k-points): 17 s on 16 vCPUs (AMD EPYC).", "Together these used 8.0 vCPU-minutes."]}}